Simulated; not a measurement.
{"formula": "MgAgAu2", "space_group": "Fm-3m", "property": "optical response and colour of a metal", "method": {"name": "r²SCAN", "program": "dft", "known_error": "In our tests on 21 metals, its reflectance near 633 nm missed the measured one by 4 percentage points in the median, but by 19 to 28 in copper, TiN and AuAl₂, and in an earlier test by 38 in VN."}, "notes": ["The spectrum is that of independent particles, without local fields or spin–orbit coupling. The free electrons' damping isn't calculated, but taken as 0.1 eV. The transitions between bands are smeared by 0.1 eV, and their lifetimes, which would smooth peaks and dips, are left out.", "A reflectance is a flat surface's at normal incidence, and the colour is that of its mirror reflection in daylight. They and ε are means over polarisations. The film is free-standing and has that mean ε, and the sunlight is AM1.5G. The sphere is far smaller than the wavelength, and a value for a range is a mean over photon energy.", "r²SCAN puts the filled d bands of Ag and Au too high, so any transitions from them begin too low, in a true metal by some tenths of an eV.", "The lowest plasmon is taken as the first energy at which ε₁ rises through zero with an ε₂ under 2, or under 5 if that zero is sharp."], "values": {"unscreened_plasma_energy_of_free_electrons_eV": 8.62, "lowest_plasmon_eV": null, "interband_onset_eV": null, "reflectance_percent": {"450 nm": 83, "550 nm": 82, "633 nm": 83, "650 nm": 84}, "permittivity_at_633_nm": {"ε1": -20, "ε2": 9.6}, "interband_ε2": {"0.5 eV": 52, "0.75 eV": 18, "1 eV": 20, "1.25 eV": 19, "1.5 eV": 11, "2 eV": 8.4, "3 eV": 2.1, "5 eV": 3.3}, "plasmonic_quality_−ε1/ε2_at_633_nm": 2.1, "colour_CIELAB": {"L*": 93, "a*": 0, "b*": 0, "C*": 1}, "sunlight_absorbed_by_an_opaque_piece_percent": 15, "daylight_through_a_10_nm_film_percent": 32, "absorption_of_a_small_sphere_in_water_um2_per_um3": {"400 to 700 nm": 18, "700 to 1350 nm": 1.7}, "mean_interband_ε2_from_800_to_2500_nm": 20}, "structure": {"cell": {"a": 6.539}, "sites": [["Mg", "4a", 0, 0, 0], ["Ag", "4b", 0.5, 0.5, 0.5], ["Au", "8c", 0.25, 0.25, 0.25]], "relaxed_in": "r²SCAN", "starting_structure": "a calculated one from the Alexandria database"}, "ground_state": {"method": "r²SCAN", "program": "dft", "energy_above_hull_meV_per_atom": 22, "magnetic_order": "none"}, "notes_on_the_results": {"notes": ["The mean ε₁ first rises through zero at 5.16 eV, but with an ε₂ of 3.5 that is too damped to count as a plasmon. With such a loss a zero counts only if its width is under a fifth of its energy, and this one's width is more than that energy. The mean ε has no plasmon up to 23 eV.", "Up to 8 eV, the mean ε₂ of the transitions between bands has local peaks of 75 at 0.4 eV and 4.1 at 5.7 eV. It is already over 1 at 0.3 eV, the lowest energy that is looked at, so no onset is given.", "Between 0.5 and 5 eV, a small sphere of it in water absorbs with its most prominent peak at 3.20 eV, where its cross-section for each volume is 109 μm² per μm³ and ε is −4.3 + 3.0i. The sphere's plasmon needs ε₁ near −3.5 and a small ε₂.", "The remaining notes are on the crystal's structure and ground state.", "Another structure of this formula, one from Alexandria in space group Pmmn, lies 20 meV per atom below the crystal."]}, "run_times": {"this_property": ["r²SCAN single point with independent-particle optics (4 atoms, 1,024 k-points, 57 bands, k·p interpolation between the k-points): 26 s on 4 vCPUs (Intel Xeon)."]}}